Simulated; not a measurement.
{"defect": "B in place of Si", "passivant": "H", "place": "7.7 Å into the Si from interface 1, Si(001) under SiO₂", "stack": "SiO₂ on Si(001) (model 3)", "series": ["H beside B on the Si site of Si in a stack of SiO₂ on Si(001) (model 3), by its depth at interface 1, Si(001) under SiO₂"], "model": "The clean cell has 208 atoms and is 10.9 × 10.9 Å in the plane. It repeats 18 Å of Si and 12 Å of amorphous SiO₂, with no vacuum. In the plane the Si has r²SCAN's lattice constant (a = 5.444 Å). The film is one small, fully bonded network of about 2.2 g/cm³, which stands in for the glass. The channel's atoms with one, two and three bonds to O number 2, 5 and 2 at interface 1, and 2, 5 and 0 at interface 2. The cell is one of 48 networks that were annealed by switching bonds under a model of springs, with six H atoms on chosen sorts of site. The learned potential PET-MAD relaxed the lowest, and r²SCAN chose among eight for a low energy, a clean gap, a small field in the channel and a usual density. The cell was aged until 47 anneals and pushes with PET-MAD proposed nothing that r²SCAN put 0.01 eV lower. r²SCAN then relaxed its atoms and its period. A real interface has many local structures, and this is only one. The disorder of so small a cell leaves a built-in field of about 0.5 V/nm in the film, in HSE06, which shifts its levels with depth.", "method": "Plane-wave PAW DFT in our DFT code, with waves that fade out about a cutoff of 510 eV and end at 561, the one k-point (¼, ¼, ¼) and 0.01 eV of Gaussian smearing. The meta-GGA r²SCAN and the screened hybrid HSE06 each relaxed all the atoms, at a fixed lattice. The learned potential PET-MAD, which knows no charge, relaxed 46 starts of the bare defect and 74 with the passivant, and proposed their forms. Rough neutral single points, and then the relaxed states' orbitals, suggested which charges could be stable with the Fermi level between about -0.3 and 1.4 eV on HSE06's scale below. No charge past ±4 was tried, nor past ±2 in a cell that differs from the clean one only by an O atom or an added H. r²SCAN relaxed the likeliest forms, and any that were built by rule, with the charge +1, 0 or −1 when bare and 0, −1 or −2 with the passivant. In each charge that the bare defect or the passivated one held, it also relaxed any new form among the lowest two that another learned potential found from those forms and 32 or more distortions. For the bare and the passivated defect that search had two rounds, whose starts and forms are counted together, repeats included. The second had more and other distortions, and handed up to twice as many forms to r²SCAN. HSE06 relaxed the lowest of them, and further starts. Each charge's lowest state was then solved again with a free spin and a search for lower electronic states. A charge counts only if it stays at the defect, and its periodic images are removed by this study's own solution of Komsa and Pasquarello's model for layered dielectrics. The single points are only of the charges that HSE06 holds. So small a cell can't show a shallow level. A layer's band edges are calculated apart, in the same functional on a k-mesh, and lined up by the potential at its inner atoms. They are the bulk material's, and lack a thin layer's confinement, though a monolayer's are those of the lone sheet. A crystal's have r²SCAN's shift from spin–orbit coupling, which nothing else has, and a glass's lie in the tails of its bands. No energy has vibrations or temperature.", "known_errors": "Against 10 measured activation energies of H₂'s reaction with dangling bonds and of the H's loss, with zero-point terms, HSE06 was 0.35 eV off on average (16% of their size). That missed our marks, but beat predicting no change between like cases. The others' mean misses were: HISS 0.36 eV (17%), r²SCAN 0.39 eV (18%). At the Si and Ge of a channel, its barriers counted from H₂ in the gas were on average 0.33 eV too low (21%), and its energies to free an H atom 0.48 eV too high (18%). Some of the measured barriers count from H₂ dissolved in the oxide, which could move that first error by 0.1 eV (6%) either way. Those are all in Si, SiGe, SiC or SiO₂, and no other material's, passivant's or step's energy was checked. r²SCAN's anharmonic X–H stretches were on average 2.6% from 12 measured ones, some of them on free surfaces. That failed our check, as it did no better between like cases than predicting no change. Against 10 measured levels of dangling bonds at Si and SiC under SiO₂, HSE06 was 0.58 eV off on average (28% of the gap). That failed our check, as it did no better between like cases than predicting no change. On Si its +1/0 levels were on average 0.31 eV too low (28%), and its 0/−1 levels 0.13 eV too high (12%). On SiC those of a C adatom over a second-layer C, which may not be the measured centre, were 2.01 eV too high (62%). Against 46 measured levels of main-group defects in bulk crystals, placed in the middle of such stacks' channels, HSE06 gave a value for 43, and was 0.13 eV off on average (7% of the gap). That missed our marks, but beat predicting no change between like cases. Against 24 measured levels of transition metals placed likewise, HSE06 was 0.18 eV off on average (13% of the gap). That passed our check. Against 9 measured levels in insulators, which are less surely assigned, HSE06 gave a value for 7, and was 0.54 eV off on average (8% of the insulator's calculated gap), mostly too low. That missed our marks, but beat predicting no change between like cases. Against 36 measured valence offsets at insulators, HSE06 was 0.73 eV off on average (36% of their size), mostly too low. That missed our marks, but beat predicting no change between like cases. HSE06's isotropic hyperfine couplings were a median of 22% from 9 measured ones. That missed our marks, but beat predicting no change between like cases. This stack's HSE06 barrier for holes from Si into amorphous SiO₂, as a mean over its interfaces, is 0.69 eV (15%) under the median of 4 laboratories' measurements. This stack's HSE06 barrier for electrons from the valence edge of Si into amorphous SiO₂, as a mean over its interfaces, is 0.55 eV (13%) under the median of 2 laboratories' measurements. A 4×4 k-mesh moved r²SCAN's formation energies of seven defects by up to 0.03 eV (about 1%) in a stack on Si that is 12 Å wide, and a Si vacancy's by 0.18 eV (about 5%) in one of 11 Å. The search for forms had one round unless the method says two, and it can miss a lower one, above all in a glass. After one round, a harder search put some charge over 0.1 eV lower in r²SCAN in 18 of 70 random defects, by 0.55 eV on average (19% of those formation energies) and up to 1.3. After two, a third round did so in 8 of 50 others, by 0.47 eV on average (23% of those formation energies) and up to 1.0. A state with fewer than two unpaired electrons had our DFT code's light search for lower electronic states, and its standard one lowered none of 180 such states. In 139 defects, VASP's r²SCAN levels on the same structures differed by 0.02 eV on average (0.8% of the first layer's HSE06 gap). In 73 cases drawn at random, a wider search from another seed found a passivated form over 0.1 eV lower in r²SCAN for 21, by up to 3.44 eV (74% of its binding energy). In 69 cases, VASP's r²SCAN binding energy on the same structures differed by 0.03 eV on average (0.5%).", "notes": ["In HSE06's charge −2 the passivant isn't bonded to B209, as it is in the rest. A level between the two sorts moves the passivant, which may have a barrier.", "The lone interstitial: In HSE06's charge +1 it brings the new bonds Si55–H209 and Si64–H209. In HSE06's charge −1 it brings the new bond Si64–H209.", "Bare: None of the other charges that were tried gave HSE06 a deep level in that range. This cell can't show a shallow level.", "With the passivant: In charge −2 it lies 8.9 Å into the Si from interface 1, Si(001) under SiO₂.", "With the passivant: At a level outside the gap of Si, one of the two charges would in time give its carrier to those bands. It stays at the defect here, since this thin cell's gap is wider or its own atoms hold it."], "conventions": "Edges, levels and orbitals count from each functional's own valence edge of Si, where that layer comes nearest to the bare defect, though a lone interstitial inside that layer counts from the edge at its own place. A built-in field makes that edge vary with depth, which moves any energy that changes the charge. A binding energy is what it takes to remove the passivant, and a reaction energy is negative where passivation gives energy off. An energy at an edge or at mid-gap has the Fermi level there in Si, and each defect in its lowest held charge. Atoms keep their numbers in the clean stack, added ones follow those, and z runs across the layers. Each near atom is at its periodic image nearest the defect, so a bond may cross the cell's edge. An IAO charge is an atom's charge in our DFT code's intrinsic atomic orbitals.", "band_edges_eV": {"HSE06": {"Si": {"valence": 0.0, "conduction": 1.13}, "amorphous SiO₂": {"valence": -3.41, "conduction": 4.06}}, "HISS": {"Si": {"valence": 0.0, "conduction": 1.41}, "amorphous SiO₂": {"valence": -3.91, "conduction": 4.63}}, "TASK": {"Si": {"valence": 0.0, "conduction": 1.0}, "amorphous SiO₂": {"valence": -3.22, "conduction": 5.28}}, "r²SCAN": {"Si": {"valence": 0.0, "conduction": 0.76}, "amorphous SiO₂": {"valence": -2.83, "conduction": 3.53}}, "G₀W₀ from HSE06, in the bulk crystal, on HSE06's scale, with no like correction to the defect's levels": {"known_error": "G₀W₀'s edges aren't shown to be better than the hybrids'. It has no vertex terms or vibrations, its gap of Si is 1.41 eV, or 26% over the 1.12 measured at room temperature, and a start from r²SCAN made seven crystals' gaps 6 to 15% narrower.", "Si": {"valence": -0.55, "conduction": 0.86}}}, "binding_energy_eV": {"against a free H atom": {"with both in charge −1": {"HSE06": 1.02, "HISS": 0.99, "r²SCAN": 1.21}, "at the valence edge": {"HSE06": 2.29, "HISS": 2.58, "r²SCAN": 2.17}, "at mid-gap": {"HSE06": 1.73, "HISS": 1.88, "r²SCAN": 1.79}, "at the conduction edge": {"HSE06": 1.17, "HISS": 1.18, "r²SCAN": 1.41}}, "against interstitial H, as found at one place 8.3 Å into the Si": {"at the valence edge, where HSE06 gives that the charge +1": {"HSE06": 0.91, "r²SCAN": 0.9}, "at mid-gap, where HSE06 gives that the charge +1": {"HSE06": 0.91, "r²SCAN": 0.9}, "at the conduction edge, where HSE06 gives that the charge −1": {"HSE06": 0.17, "r²SCAN": 0.47}}}, "reaction_energy_at_mid-gap_eV": {"exchanging atoms with H₂ molecules": {"HSE06": 0.54, "HISS": 0.38, "r²SCAN": 0.55}}, "effect on the gap of Si": {"bare, it has the charge −1 across the gap, as a fixed charge or an ionised acceptor; with the passivant, it is neutral across the gap": ["HSE06", "HISS", "TASK", "r²SCAN"]}, "lowest_held_charges_as_the_Fermi_level_rises_through_that_gap": {"bare": {"HSE06": ["−1"], "HISS": ["−1"], "TASK": ["−1"], "r²SCAN": ["−1"]}, "passivated": {"HSE06": ["0"], "HISS": ["0"], "TASK": ["0"], "r²SCAN": ["0"]}}, "charge_transition_levels_eV": {"bare": "No deep level was found.", "passivated": {"0/−1": {"HSE06": 1.27, "HISS": 1.59, "TASK": 1.12, "r²SCAN": 0.96}, "−1/−2": {"HSE06": 1.47, "HISS": 1.87, "TASK": 1.47, "r²SCAN": 1.32}}}, "agreement_of_the_functionals": {"spread_of_the_binding_energy_at_mid-gap": "0.15 eV, or 9% of HSE06's binding energy", "all_give_the_reaction_with_the_elements_one_sign": true}, "bare_at_mid-gap_in_HSE06": [{"charge": "−1", "net_spin_moment_mu_B": 0, "atoms": [{"atom": "B209", "bonds_angstrom": {"Si72": 2.06, "Si56": 2.073, "Si71": 2.076, "Si55": 2.079}, "bond_angles_degrees": [107.3, 108.3, 109.1, 109.5, 109.5, 113.1], "iao_charge": -0.8}], "new_bonds_angstrom": {"Si55–B209": 2.08, "Si56–B209": 2.07, "Si71–B209": 2.08, "Si72–B209": 2.06}, "largest_move_of_a_host_atom_angstrom": {"within 5 Å": 0.28, "beyond": 0.08}, "included_correction_for_periodic_images_eV": 0.04}], "passivated_in_HSE06": [{"charge": "0", "net_spin_moment_mu_B": 0, "atoms": [{"atom": "B209", "bonds_angstrom": {"H210": 1.331, "Si72": 2.048, "Si56": 2.055, "Si71": 2.066}, "bond_angles_degrees": [98.9, 105.6, 106.3, 113.1, 115.2, 115.7], "iao_charge": -0.61}, {"atom": "H210", "bonds_angstrom": {"B209": 1.331, "Si55": 1.611}, "bond_angles_degrees": [170.5], "iao_charge": -0.03}], "new_bonds_angstrom": {"Si55–H210": 1.61, "Si56–B209": 2.06, "Si71–B209": 2.07, "Si72–B209": 2.05, "B209–H210": 1.33}, "largest_move_of_a_host_atom_angstrom": {"within 5 Å": 0.26, "beyond": 0.06}, "included_correction_for_periodic_images_eV": 0.0, "near_atoms_angstrom": {"B209": [0.43, -0.35, 0.36], "H210": [-0.43, 0.35, -0.36], "Si71": [-0.91, -1.43, 1.5], "Si55": [-1.27, 1.38, -1.27], "Si72": [1.49, 1.02, 1.45], "Si56": [1.54, -1.45, -0.98], "Si47": [-2.52, -0.16, -2.52], "Si46": [0.28, 2.62, -2.51], "Si61": [-2.53, 2.65, 0.25], "Si79": [-2.39, -0.12, 2.82], "Si63": [-2.39, -2.83, 0.25], "Si78": [0.19, 2.45, 2.81], "Si48": [0.27, -2.83, -2.44], "Si43": [2.93, -0.19, -2.43], "Si57": [2.94, 2.5, 0.26], "Si75": [2.91, -0.24, 2.87], "Si80": [0.3, -2.86, 2.96], "Si59": [2.97, -2.88, 0.23], "Si52": [-3.82, -1.51, -1.09]}}, {"charge": "−1", "net_spin_moment_mu_B": 1, "atoms": [{"atom": "B209", "bonds_angstrom": {"H210": 1.293, "Si56": 2.023, "Si72": 2.037, "Si71": 2.048}, "bond_angles_degrees": [102.6, 103.4, 104.6, 112.7, 115.3, 116.1], "iao_charge": -0.73}, {"atom": "H210", "bonds_angstrom": {"B209": 1.293, "Si55": 1.744}, "bond_angles_degrees": [172.8], "iao_charge": 0.0}], "new_bonds_angstrom": {"Si55–H210": 1.74, "Si56–B209": 2.02, "Si71–B209": 2.05, "Si72–B209": 2.04, "B209–H210": 1.29}, "largest_move_of_a_host_atom_angstrom": {"within 5 Å": 0.33, "beyond": 0.08}, "hirshfeld_spins": {"Si55": 0.23, "B209": 0.1, "Si61": 0.04}, "hyperfine_couplings_MHz": [{"atom": "Si55", "isotope": "Si-29", "isotropic": -180.1, "principal_values": [-247.1, -146.9, -146.5]}, {"atom": "B209", "isotope": "B-11", "isotropic": 86.5, "principal_values": [78.6, 78.7, 102.2]}, {"atom": "Si50", "isotope": "Si-29", "isotropic": -39.4, "principal_values": [-42.7, -39.0, -36.5]}, {"atom": "H210", "isotope": "H-1", "isotropic": -20.7, "principal_values": [-35.9, -35.6, 9.4]}], "localised_orbitals": [{"eV": 1.21, "spin": "up", "filling": 1.0, "share_on_the_near_atoms": 0.58, "largest_shares": {"Si55": 0.2, "B209": 0.08, "H210": 0.08, "Si50": 0.04}}], "included_correction_for_periodic_images_eV": 0.04}, {"charge": "−2", "net_spin_moment_mu_B": 0, "atoms": [{"atom": "B209", "bonds_angstrom": {"Si72": 2.039, "Si71": 2.051, "Si56": 2.065, "Si55": 2.067}, "bond_angles_degrees": [100.3, 109.4, 111.0, 111.5, 111.6, 112.9], "iao_charge": -0.83}, {"atom": "H210", "bonds_angstrom": {"Si55": 1.721}, "iao_charge": -0.23}], "new_bonds_angstrom": {"Si55–B209": 2.07, "Si55–H210": 1.72, "Si56–B209": 2.07, "Si71–B209": 2.05, "Si72–B209": 2.04}, "largest_move_of_a_host_atom_angstrom": {"within 5 Å": 0.5, "beyond": 0.08}, "included_correction_for_periodic_images_eV": 0.16}], "hydrogen's_vibrations_in_r²SCAN": {"charge": "0", "harmonic_modes_of_its_H_with_all_other_atoms_held_per_cm": [393, 419, 1969], "their_zero_point_energy_eV": {"H": 0.172, "D": 0.122}}, "higher_forms_with_the_passivant": {"charge 0": {"r²SCAN": [{"eV_higher": 0.15, "net_spin_moment_mu_B": 0, "new_bonds_angstrom": {"Si55–B209": 2.08, "Si56–B209": 2.08, "Si71–B209": 2.06, "Si72–H210": 1.6, "B209–H210": 1.33}}, {"eV_higher": 0.55, "net_spin_moment_mu_B": 0, "new_bonds_angstrom": {"Si54–H210": 1.58, "Si55–B209": 2.09, "Si56–B209": 2.07, "Si57–H210": 1.59, "Si71–B209": 2.09, "Si72–B209": 2.06}, "broken_bonds_angstrom": {"Si54–Si57": 3.13}}]}, "charge −1": {"r²SCAN": [{"eV_higher": 0.04, "net_spin_moment_mu_B": 1, "new_bonds_angstrom": {"Si55–B209": 2.03, "Si56–H210": 1.72, "Si71–B209": 2.05, "Si72–B209": 2.04, "B209–H210": 1.3}}, {"eV_higher": 0.28, "net_spin_moment_mu_B": 1, "new_bonds_angstrom": {"Si71–B209": 2.08, "Si72–B209": 2.07, "B209–H210": 1.26}}, {"eV_higher": 0.46, "net_spin_moment_mu_B": 1, "new_bonds_angstrom": {"Si54–H210": 1.61, "Si55–B209": 2.09, "Si56–B209": 2.07, "Si57–H210": 1.62, "Si71–B209": 2.08, "Si72–B209": 2.06}, "broken_bonds_angstrom": {"Si54–Si57": 3.23}}, {"eV_higher": 0.69, "net_spin_moment_mu_B": 1, "new_bonds_angstrom": {"Si51–H210": 1.84, "Si55–B209": 2.08, "Si56–B209": 2.08, "Si57–H210": 1.72, "Si71–B209": 2.08, "Si72–B209": 2.05}}, {"eV_higher": 0.77, "net_spin_moment_mu_B": 1, "new_bonds_angstrom": {"Si55–B209": 2.1, "Si55–H210": 1.63, "Si56–B209": 2.08, "Si71–B209": 2.06, "Si72–B209": 2.05}}]}}, "run_times": ["r²SCAN relaxation in our DFT code, 70 runs (208 to 209 atoms): 37 to 818 s each on 16 vCPUs (AMD EPYC, Intel Xeon, Intel Xeon 6975P-C).", "search of the defect's forms with the learned potential PET-MAD, 6 runs (208 to 209 atoms): 198 to 353 s each on 16 vCPUs (AMD EPYC, Intel Xeon).", "r²SCAN single point with a search for lower states in our DFT code, 8 runs (208 to 209 atoms): 67 to 333 s each on 16 vCPUs (AMD EPYC, Intel Xeon).", "r²SCAN rough single points on the proposed forms in our DFT code, 13 runs (208 to 209 atoms): 33 to 234 s each on 16 vCPUs (AMD EPYC, Intel Xeon).", "relaxations with a learned potential, and not DFT, 14 runs (208 to 209 atoms): 3 to 12 s each on one shared H100.", "HSE06 relaxation in our DFT code (208 atoms): 17 s on one H200.", "HSE06 single point with a search for lower states in our DFT code (208 atoms): 27 s on one H200.", "HSE06 relaxation in our DFT code, 9 runs (208 to 209 atoms): 317 to 896 s each on 16 vCPUs (Intel Xeon, Intel Xeon 6975P-C, Intel Xeon Platinum 8488C).", "HSE06 single point with a search for lower states in our DFT code, 7 runs (208 to 209 atoms): 629 to 1,409 s each on 16 vCPUs (AMD EPYC, AMD EPYC 9755, Intel Xeon).", "HISS single point with a search for lower states in our DFT code, 4 runs (208 to 209 atoms): 945 to 1,070 s each on 16 vCPUs (AMD EPYC, Intel Xeon).", "HISS single point with a search for lower states in our DFT code (208 atoms): 50 s on one H200.", "TASK single point with a search for lower states in our DFT code, 5 runs (208 to 209 atoms): 72 to 137 s each on 16 vCPUs (AMD EPYC, Intel Xeon).", "r²SCAN displacements of hydrogen in our DFT code (209 atoms): 419 s on 16 vCPUs (Intel Xeon)."]}